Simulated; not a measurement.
{"material": "amorphous Ge₃₇Te₆₃", "family": "selector and phase-change alloys", "design": {"base": "Ge", "second": "Te", "second_percent": 63, "third": null, "third_percent": 0, "fourth": null, "fourth_percent": 0}, "nominal_atomic_percent": {"Ge": 37.0, "Te": 63.0}, "method": "One cell of this glass, which learned potentials quenched from the melt and DFT then relaxed. One cell's values scatter about the glass's. The melts were cooled under a load, which was chosen to bring six trial glasses near their measured densities. So fast a quench leaves more disorder than a real glass has, and the composition may really crystallise or unmix. VASP then calculated the cells in r²SCAN+rVV10 at one k-point, without spin. A cell counts as relaxed if no force is over 0.15 eV/Å. A learned potential proposes how the ions follow a strain or a field, and directions in which it slides are pinned. That can leave one cell's modulus a fifth too high. The moduli are Voigt's averages, an upper bound. Neighbours are counted within 0.4 Å of the sum of their covalent radii but not across four-membered rings, and their means are over the atoms. The mean bond length averages each kind of bond's median. The formation energy is from the elements' crystals and molecules, whose runs had their own cutoff and k-meshes, with no correction. The electrons' responses are plain r²SCAN's. The spectrum is of independent electrons on a finer mesh, with the empty bands raised by HSE06's shift. Tauc's line is fitted where α is 100,000 to 400,000 per cm. The index is at 1550 nm, from that spectrum alone. The index leaves out the defects' absorption, below the Tauc gap or under 0.25 eV in r²SCAN. A nearly gapless cell's index can be a fifth from the others'.", "check_against_measurements": {"summary": "Against measurements on chalcogenide films and glasses, this method's mean error, and its root-mean-square error in a change, were: density 3% low and 4% (32 cases, and 1 with no value); Young's modulus 14% low and 20% (32 cases); index 7% high and 11% (18 cases); dielectric constant κ 4% high and 24% (8 cases, and 2 with no value); Tauc gap 22% low and 29% (27 cases). Over amorphous materials of all sorts, they were 1% high and 2% for 50 bond lengths, and 1% high and 13% for 53 coordination numbers. Between like materials the Tauc gap did no better than predicting no change. There were too few cases to judge dielectric constant κ. No formation energy or thermal conductivity was compared.", "properties": {"density": {"bar": "met", "least_change_taken_as_resolved": "10%"}, "Young's modulus": {"bar": "missed, with an error in a change of 20%, against a bar of 13% and 44% for predicting no change", "least_change_taken_as_resolved": "22%"}, "refractive index": {"bar": "missed, with an error in a change of 11%, against a bar of 3.5% and 22% for predicting no change", "least_change_taken_as_resolved": "13%"}, "mean bond length": {"bar": "missed, with an error in a change of 2.7% among films, against a bar of 2% and 22% for predicting no change", "least_change_taken_as_resolved": "4%"}, "mean coordination number": {"bar": "missed, with an error in a change of 13% (15% among films), against a bar of 10% and 69% for predicting no change", "least_change_taken_as_resolved": "17%"}}, "failed": {"Tauc gap, between like materials": "an error in a change of 29%, against a bar of 9% and 24% for predicting no change"}}, "atoms_in_the_cell": {"Ge": 37, "Te": 63}, "density_g_per_cm3": 5.592, "youngs_modulus_gpa": 28.334, "mean_coordination": 2.84, "mean_bond_length_angstrom": 2.753, "formation_energy_ev_per_atom": 0.061, "refractive_index": 4.723, "bulk_modulus_gpa": 20.647, "shear_modulus_gpa": 11.144, "hse06_gap_between_levels_at_gamma_ev": 0.319, "failures": ["It gave no response to a field. Its gap in r²SCAN is under 0.25 eV, which is too narrow for a finite field."], "structure_from_the_learned_potential": {"cubic_cell_side_angstrom": 14.613, "positions_angstrom": {"Ge": [[1.258, 14.602, 3.708], [11.087, 12.772, 10.516], [11.411, 4.898, 3.91], [11.856, 6.643, 0.782], [8.003, 4.583, 4.62], [7.869, 9.387, 10.352], [4.705, 7.052, 6.52], [8.818, 0.801, 8.113], [5.014, 9.412, 3.012], [4.758, 10.874, 13.875], [0.443, 1.721, 6.966], [8.631, 8.521, 5.096], [2.521, 12.798, 11.086], [4.276, 5.181, 2.5], [12.765, 5.332, 11.741], [0.817, 5.868, 0.144], [7.089, 2.792, 1.518], [8.68, 0.74, 2.539], [11.939, 13.341, 2.027], [1.915, 7.582, 4.182], [7.884, 6.979, 1.378], [1.443, 12.321, 0.786], [12.718, 9.594, 7.965], [14.1, 7.641, 4.937], [8.087, 3.032, 11.139], [3.517, 3.501, 13.716], [6.446, 13.724, 5.185], [10.211, 5.645, 11.527], [4.373, 9.555, 10.209], [0.092, 1.984, 12.36], [7.897, 6.073, 8.199], [6.024, 6.229, 9.906], [11.244, 9.374, 11.841], [8.298, 11.292, 2.285], [5.26, 1.211, 9.966], [12.618, 11.206, 5.114], [9.656, 14.268, 13.828]], "Te": [[2.202, 5.545, 12.479], [10.633, 10.38, 6.613], [9.081, 2.038, 5.087], [10.039, 6.071, 5.833], [10.006, 7.51, 13.569], [5.57, 3.839, 11.093], [11.858, 2.449, 4.742], [9.823, 9.026, 2.705], [7.214, 13.197, 7.723], [3.618, 6.873, 9.076], [0.45, 2.503, 4.493], [12.762, 13.825, 5.089], [11.84, 0.718, 9.324], [2.025, 3.618, 1.45], [3.188, 14.13, 8.25], [8.923, 11.449, 11.634], [10.948, 1.177, 1.123], [14.314, 0.031, 10.532], [5.148, 12.24, 11.691], [9.405, 4.024, 9.102], [6.331, 1.608, 7.427], [9.728, 4.806, 1.918], [1.019, 11.279, 12.955], [7.879, 0.481, 10.787], [6.536, 7.754, 11.992], [0.101, 10.34, 6.433], [7.305, 13.63, 0.492], [12.877, 7.057, 8.55], [2.909, 7.491, 1.744], [3.999, 12.407, 1.249], [6.781, 11.008, 4.488], [14.063, 8.201, 14.442], [0.548, 6.173, 6.996], [3.458, 9.332, 5.413], [9.812, 13.113, 3.8], [13.72, 5.647, 3.074], [13.117, 3.103, 8.178], [13.744, 7.781, 11.618], [2.332, 10.957, 9.114], [6.002, 5.091, 0.303], [0.258, 14.607, 1.027], [3.786, 13.42, 5.619], [2.658, 1.294, 12.395], [13.025, 4.455, 14.188], [6.212, 4.484, 6.813], [12.585, 13.233, 12.751], [9.461, 3.601, 13.186], [6.13, 1.341, 14.12], [0.226, 13.717, 7.013], [2.912, 5.375, 5.275], [6.45, 7.133, 3.758], [5.363, 2.346, 3.571], [10.026, 8.147, 9.636], [2.722, 2.362, 8.044], [6.434, 9.732, 8.255], [6.81, 9.64, 0.264], [10.783, 11.888, 14.609], [3.308, 1.111, 2.095], [0.977, 10.827, 2.846], [13.069, 11.067, 10.057], [2.889, 9.203, 13.096], [0.188, 4.064, 10.448], [12.85, 10.17, 2.713]]}}, "structure_relaxed_by_dft": {"cubic_cell_side_angstrom": 14.713, "positions_angstrom": {"Ge": [[1.165, 14.677, 3.695], [11.085, 12.851, 10.567], [11.493, 4.957, 3.962], [11.981, 6.709, 0.825], [8.044, 4.738, 4.613], [7.98, 9.441, 10.496], [4.768, 7.04, 6.445], [8.87, 0.884, 8.094], [4.956, 9.465, 3.031], [4.91, 11.109, 13.955], [0.334, 1.696, 6.968], [8.625, 8.647, 5.147], [2.546, 12.852, 11.012], [4.271, 5.113, 2.563], [12.832, 5.382, 11.83], [0.809, 5.867, 0.121], [7.048, 2.753, 1.473], [8.814, 0.787, 2.512], [12.039, 13.499, 1.982], [1.981, 7.565, 4.213], [7.886, 6.991, 1.405], [1.441, 12.392, 0.783], [12.879, 9.757, 8.053], [14.24, 7.674, 5.007], [8.123, 2.955, 11.206], [3.531, 3.425, 13.806], [6.412, 13.746, 5.067], [10.257, 5.6, 11.669], [4.485, 9.523, 10.168], [0.045, 2.125, 12.489], [8.048, 6.095, 8.303], [6.156, 6.232, 10.044], [11.363, 9.389, 12.034], [8.3, 11.41, 2.338], [5.338, 1.08, 10.082], [12.732, 11.215, 5.073], [9.8, 14.479, 13.889]], "Te": [[2.209, 5.487, 12.541], [10.77, 10.537, 6.688], [9.012, 2.132, 5.052], [10.087, 6.184, 5.885], [10.076, 7.477, 13.634], [5.611, 3.817, 11.147], [11.838, 2.46, 4.791], [9.823, 9.174, 2.75], [7.169, 13.416, 7.665], [3.775, 6.968, 9.109], [0.298, 2.493, 4.48], [12.968, 13.85, 4.952], [11.879, 0.896, 9.431], [2.028, 3.639, 1.457], [3.169, 14.228, 8.263], [9.049, 11.431, 11.923], [11.102, 1.252, 1.163], [14.298, 0.138, 10.698], [5.15, 12.53, 11.76], [9.503, 4.04, 9.242], [6.314, 1.584, 7.495], [9.777, 4.868, 1.978], [1.144, 11.348, 13.008], [7.981, 0.402, 10.783], [6.559, 7.846, 12.116], [0.132, 10.4, 6.397], [7.394, 13.769, 0.396], [13.048, 7.198, 8.618], [3.051, 7.447, 1.783], [4.009, 12.496, 1.285], [6.758, 11.051, 4.534], [14.221, 8.247, 14.523], [0.66, 6.317, 7.128], [3.468, 9.426, 5.387], [9.871, 13.305, 3.819], [13.857, 5.64, 3.111], [13.181, 3.159, 8.244], [13.849, 7.836, 11.695], [2.401, 10.9, 9.132], [6.033, 5.093, 0.393], [0.234, 14.698, 1.048], [3.762, 13.347, 5.658], [2.566, 1.307, 12.428], [13.115, 4.518, 14.295], [6.303, 4.61, 6.899], [12.657, 13.367, 12.81], [9.539, 3.477, 13.258], [6.002, 1.309, 14.209], [0.093, 13.764, 7.138], [2.961, 5.338, 5.328], [6.492, 7.222, 3.811], [5.418, 2.238, 3.618], [10.138, 8.147, 9.834], [2.639, 2.304, 8.025], [6.62, 9.8, 8.321], [6.933, 9.791, 0.309], [10.793, 12.022, 0.018], [3.292, 1.144, 2.185], [0.933, 10.793, 2.773], [13.165, 11.176, 10.191], [3.054, 9.367, 13.309], [0.231, 4.154, 10.551], [12.867, 10.171, 2.662]]}}, "run_times": ["melt and quench on a learned NEP in LAMMPS, and an anneal on PET-MAD-S 1.6, 6 runs (100 atoms): 1,169 to 1,877 s each on 4 vCPUs (AMD EPYC).", "r²SCAN+rVV10 relaxation in VASP, 6 runs (100 atoms): 411 to 1,979 s each on 16 vCPUs (AMD EPYC, Intel Xeon).", "r²SCAN response to a field in VASP, 3 runs (100 atoms): 2,071 to 3,984 s each on 16 vCPUs (AMD EPYC, Intel Xeon).", "r²SCAN+rVV10 force constants in VASP, 3 runs (100 atoms): 583 to 818 s each on 16 vCPUs (AMD EPYC).", "r²SCAN+rVV10 elastic constants in VASP, 6 runs (100 atoms): 784 to 2,289 s each on 16 vCPUs (AMD EPYC, Intel Xeon).", "HSE06 levels in VASP, 4 runs (100 atoms): 196 to 401 s each on 16 vCPUs (AMD EPYC, Intel Xeon).", "r²SCAN optical spectrum in VASP, 4 runs (100 atoms): 448 to 882 s each on 16 vCPUs (AMD EPYC, Intel Xeon).", "r²SCAN response to a field in VASP, with no result: 59 s on 16 vCPUs (Intel Xeon)."]}